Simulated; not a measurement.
{"formula": "Sr4Cu2Fe3O8Se2", "space_group": "I4/mmm", "property": "a calculation that gave no result", "of": {"calculation": "the phonons' Boltzmann equation", "settings": {"functional": "r2SCAN", "temperature": 300, "grain": 100}}, "method": {"name": "the phonons' Boltzmann equation, for the crystal as relaxed in r²SCAN", "program": "dft"}, "notes": ["The remaining notes are on the crystal's structure and ground state.", "r²SCAN binds monovalent Cu in oxides too weakly against divalent Cu and the metal, by about 0.1 eV for each Cu atom in our test against measurement. So it makes Cu₂O unstable against CuO and Cu, though the real one is stable.", "Without a U, r²SCAN can turn an insulating oxide or halide with moments into a metal.", "r²SCAN can give a metal moments that are too large, or that the real one lacks, and can choose the wrong order."], "caution": "The crystal's structure or ground state is in some doubt; see the notes after the results.", "structure": {"cell": {"a": 3.896, "c": 36.241}, "sites": [["Sr", "4e", 0, 0, 0.3426], ["Sr", "4e", 0, 0, 0.4483], ["Cu", "4d", 0, 0.5, 0.25], ["Fe", "2a", 0, 0, 0], ["Fe", "4e", 0, 0, 0.1061], ["O", "4c", 0, 0.5, 0], ["O", "4e", 0, 0, 0.0552], ["O", "8g", 0, 0.5, 0.117], ["Se", "4e", 0, 0, 0.2083]], "relaxed_in": "r²SCAN", "starting_structure": "a calculated one from the Open Quantum Materials Database"}, "ground_state": {"method": "r²SCAN", "program": "dft", "energy_above_hull_meV_per_atom": 3, "magnetic_order": "ferrimagnetic"}, "notes_on_the_results": {"notes": ["The conductivity isn't settled, since in 2 of the first 2 pairs of displaced supercells the electrons settled with other magnetic moments than the crystal's at rest. The supercells have other k-points and another smearing than the ground state, which can change a metal's moments too.", "The remaining notes are on the crystal's structure and ground state.", "In its magnetic order, a distortion shifts atoms by up to 0.07 Å, which is averaged out in the structure that is given."]}, "run_times": {"this_calculation": ["Drawing of randomly displaced supercells: 2 s on 4 vCPUs (AMD EPYC).", "r²SCAN single point, 4 runs (spin-polarised): from 3.9 min (114 atoms, 16 k-points) to 7.9 min (190 atoms, 2×2×2 k-mesh) on 16 vCPUs, summing to 25 min.", "Together these used 6.6 vCPU-hours."]}}